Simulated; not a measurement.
{"formula": "Ca3Ni2As3", "space_group": "Cmcm", "property": "orbital make-up of the electronic states", "method": {"name": "r²SCAN, with Löwdin's projections of the states", "program": "our DFT code", "known_error": "In our tests on 61 crystals, our DFT code and VASP agreed within 0.05 eV on a centre and 1 point on a share nine times in ten, but another choice of orbitals often changes a share by 10 to 60% of itself, and typically moves a centre by 0.1 eV, or by 0.3 for an early metal's d and 0.7 for a metal's p."}, "notes": ["Our DFT code projects the states on free atoms' orbitals, made orthogonal by Löwdin's method, and our own script averages over energy, so counts and shares are approximate.", "A shell's centre is the mean energy of the middle 80% of its filled states, over all its element's atoms, and its marks are the means around their 10% and 90% points. Its count includes its share of the bonds, so a formally empty shell has one too.", "Energies are from the Fermi level, and states are counted down to −12 eV, or −17 for As 4s and As 4p. A shell may have gaps between its marks, so its centre is a mean and needn't be a level. Weight in a distant band can pull a mark far out, and the centre too.", "Densities of states are of both spins, and are converged to about 5%, except beside narrow peaks and in dips. Those at the Fermi level are averaged over about 0.1 eV, so beside a steep edge they take in its tail.", "The rest of the states lies in shells that aren't named, such as most elements' outer s, or in no orbital, as between the atoms. Most metals' empty p shells aren't projected on, so their neighbours' counts and shares take in part of that weight.", "The empty d shell of Ca is projected on for the shares, and not for the counts.", "The d shell of Ca is wide enough to take in part of the neighbours' states, so its weight at the Fermi level can be too high."], "structure": {"cell": {"a": 4.144, "b": 10.793, "c": 14.066}, "sites": [["Ca", "4c", 0, 0.1439, 0.25], ["Ca", "8f", 0, 0.4209, 0.1062], ["Ni", "8f", 0, 0.2804, 0.5952], ["As", "4c", 0, 0.8383, 0.25], ["As", "8f", 0, 0.1413, 0.0433]], "relaxed_in": "r²SCAN", "starting_structure": "a calculated one from the Alexandria database"}, "values": {"filled_shells": {"Ni 3d": {"electrons_per_atom": 9.0, "centre_eV": -1.82, "lower_mark_eV": -3.4, "upper_mark_eV": -0.7}, "As 4s": {"electrons_per_atom": 1.7, "centre_eV": -11.14, "lower_mark_eV": -12.2, "upper_mark_eV": -8.3}, "As 4p": {"electrons_per_atom": 4.4, "centre_eV": -3.17, "lower_mark_eV": -5.1, "upper_mark_eV": -0.8}}, "states_at_the_fermi_level_per_eV_per_atom": 0.46, "mean_states_per_eV_per_atom_in_ranges_from_the_fermi_level": {"−1.5 to 0 eV": 0.86, "−0.3 to 0 eV": 0.5, "0 to 0.3 eV": 0.42, "0 to 1.5 eV": 0.35}, "shares_at_the_fermi_level_percent": {"Ni 3d": 39, "As 4p": 37, "Ca 3d": 17, "As 4s": 2, "the rest": 5}, "states_at_the_fermi_level_per_eV_per_atom_of_its_element": {"Ca 3d": 0.21, "Ni 3d": 0.73, "As 4s": 0.02, "As 4p": 0.45}}, "ground_state": {"method": "r²SCAN", "program": "our DFT code", "energy_above_hull_meV_per_atom": 58, "magnetic_order": "none"}, "notes_on_the_results": {"notes": ["Within 1.5 eV of the Fermi level the density of states, per eV and atom and averaged over about 0.1 eV, is highest (1.78) at the lower end of that range. Within 1.5 eV of the Fermi level it is lowest (0.18) at +1.15 eV."]}, "run_times": {"this_property": ["Our DFT code, r²SCAN single point with density of states, 2 runs (16 atoms, 243 k-points, 1,445-point k-mesh for the density of states): 65 to 66 s each on 16 vCPUs (AMD EPYC).", "Of these, the runs added for the analysis of the shells (methods run: r²SCAN) used 18 vCPU-minutes.", "Of these, the runs added for the analysis of the Fermi level (methods run: r²SCAN) used 17 vCPU-minutes.", "A calculation may also rest on runs that weren't added for it."]}}